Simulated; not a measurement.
{"formula": "Nd2Mo2O7", "space_group": "I4_1/a", "property": "band gap", "method": {"name": "HSE06, without phonons or spin–orbit coupling", "program": "our DFT code", "known_error": "In our one test on a magnet of a 4d or 5d metal HSE06's gap was about 2 eV wider than the measured one, and in 44 magnetic insulators of 3d metals it missed by 0.7 eV on average."}, "notes": ["The least direct gap is taken within one spin.", "HSE06's band edges were sought on its k-mesh, at points where the ground state's bands lie at or near their edges, and where its own levels pointed to a narrower gap. So a place that symmetry doesn't fix is usually taken from those bands, and is only rough.", "Real 4f levels can lie within the gap, and absorb light below it.", "An atomic sphere holds only a third to three quarters of a 4d or 5d ion's spin.", "Coordinates of k are in the reciprocal axes of the conventional cell.", "The remaining notes are on the crystal's structure and ground state.", "Nd is calculated as trivalent, with its 4f electrons held in the core, so their moment and levels are left out. Its PAW file is pslibrary's, regenerated with an added f projector that was set by agreement with VASP.", "The gap in r²SCAN+U may be too narrow, but a U on Mo or W can also open a gap in a crystal that is really a metal.", "r²SCAN+U can choose the wrong magnetic order, or give one to a crystal that really has none.", "With a U, an order of the d orbitals can distort a crystal far more than it really does."], "caution": "Some of these results are doubtful; see the notes after them.", "values": {"band_gap_eV": 0.89, "gap_type": "indirect", "valence_top_at": "near k = (0.65, 0.24, 0)", "conduction_bottom_at": "Γ", "least_direct_gap_eV": 1.36, "least_direct_gap_at": "near k = (0.42, 0.1, 0)", "sizes_of_the_largest_moments_within_atomic_spheres_μB": {"Mo": 1.15}}, "measured": ["Measured on Nd2Mo2O7 (pyrochlore): ordered moment 1.3 μB (for Mo, low temperature).", "Measured on Nd2Mo2O7 (Fd-3m): ordered moment 1.3 μB (for Mo, roughly, at 1.6 K, by neutron diffraction, on a single crystal)."], "structure": {"origin_choice": 2, "cell": {"a": 7.445, "c": 10.508}, "sites": [["Nd", "8c", 0, 0, 0], ["Mo", "8d", 0, 0, 0.5], ["O", "4a", 0, 0.25, 0.125], ["O", "8e", 0, 0.25, 0.4189], ["O", "16f", 0.2063, 0.0412, 0.6318]], "relaxed_in": "r²SCAN+U (U = 2.7 eV on Mo)", "starting_structure": "a calculated one from the Materials Project"}, "ground_state": {"method": "r²SCAN+U", "program": "our DFT code", "energy_above_hull_meV_per_atom": 0, "band_gap_eV": 0.79, "magnetic_order_without_4f_moments": "ferromagnetic"}, "notes_on_the_results": {"notes": ["Both edges belong to the majority spin.", "HSE06 can hold up moments and open a false gap in a compound of a 4d or 5d metal that is really a metal, as many ruthenates and molybdates are.", "The remaining notes are on the crystal's structure and ground state.", "The crystal's relaxation began in space group Fd-3m with 22 atoms in the primitive cell, and didn't keep that symmetry.", "The gap depends on the magnetic order: on the k-points of the final runs in r²SCAN+U, an order with opposed spins at +15.4 meV per Mo has a gap about 0.3 eV wider than the given order's."]}, "run_times": {"this_property": ["Our DFT code, HSE06 single point with band energies, 2 runs (22 atoms, 3×3×3 k-mesh, bands at 7 k-points, spin-polarised): 6.3 to 6.6 min each on 16 vCPUs (AMD EPYC).", "Our DFT code, PBEsol+U single point, 2 runs (22 atoms, 2×2×2 k-mesh, spin-polarised): 11 to 13 s each on 4 vCPUs (AMD EPYC).", "Our DFT code, PBEsol+U search for the lowest filling of the orbitals (22 atoms, 2×2×2 k-mesh, spin-polarised, light settings): 70 s on 4 vCPUs (AMD EPYC).", "Together these used 3.6 vCPU-hours."]}}